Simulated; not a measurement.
{"formula": "TlCa2AcSe4", "space_group": "P2/m", "property": "effective masses", "method": {"name": "r²SCAN+rVV10 without spin–orbit coupling or phonons, as the bare bands' conductivity masses, averaged over each edge's carriers at 300 K", "program": "The DFT code and BoltzTraP2 26.3.1", "known_error": "In our tests against HSE06 with spin–orbit coupling, r²SCAN's mean masses were 8% off for the electrons of 12 semiconductors and 13% off for the holes of nine, which were mostly too light."}, "notes": ["A carrier's mass is the harmonic mean over directions.", "The distance to the next band is the least at one k-point, among the states within 0.1 eV of the edge.", "Coordinates of k are in the reciprocal axes of the conventional cell.", "The remaining notes are on the crystal's structure and ground state.", "Without spin–orbit coupling, a narrow gap in r²SCAN+rVV10 of a compound of Sb, Te, Hg or Tl can be too wide as well as too narrow."], "structure": {"cell": {"a": 7.484, "b": 4.36, "c": 7.571, "beta": 108.57}, "sites": [["Tl", "1a", 0, 0, 0], ["Ca", "1f", 0, 0.5, 0.5], ["Ca", "1g", 0.5, 0, 0.5], ["Ac", "1e", 0.5, 0.5, 0], ["Se", "2m", 0.253, 0, 0.7338], ["Se", "2n", 0.2692, 0.5, 0.2754]], "relaxed_in": "r²SCAN+rVV10", "starting_structure": "a calculated one from the Alexandria database"}, "values": {"electron_mass_mₑ": 0.51, "electron_masses_by_direction_mₑ": {"along [101]": 0.34, "along b": 0.36, "along [10−1]": 5.8}, "electron_density_of_states_mass_mₑ": 0.84, "effective_density_of_conduction_states_at_300_K_per_cm3": 1.9e+19, "conduction_bottom_at": "Γ", "distance_to_the_next_conduction_band_eV": 1.58, "hole_mass_mₑ": 0.65, "hole_masses_by_direction_mₑ": {"at 4° from [101]": 0.34, "along b": 0.63, "at 3° from [10−1]": 11}, "hole_density_of_states_mass_mₑ": 1.3, "effective_density_of_valence_states_at_300_K_per_cm3": 3.6e+19, "valence_top_at": "zone-boundary point k = (0.5, 0, 0)", "distance_to_the_next_valence_band_eV": 1.04}, "ground_state": {"method": "r²SCAN+rVV10", "program": "dft", "energy_above_hull_meV_per_atom": 73, "magnetic_order": "none"}, "run_times": {"this_property": ["r²SCAN+rVV10 single point with band energies, 5 runs (8 atoms, 96 k-points): from 10 s (bands at 72 k-points) to 39 s (bands at 320 k-points) on 16 vCPUs, summing to 2.3 min.", "r²SCAN+rVV10 single point with band energies (8 atoms, 96 k-points, bands at 34 k-points): 52 s on 4 vCPUs (Intel Xeon).", "BoltzTraP2, band interpolation and Boltzmann transport (8 atoms, 2 bands, 581 irreducible k-points): 28 s on 4 vCPUs (Intel Xeon).", "Together these used 42 vCPU-minutes."]}}